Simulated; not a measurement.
{"material": "amorphous Si₀.₇Hf₀.₃O₂ on SiGe", "family": "amorphous insulators on silicon, germanium and other cubic channels", "design": {"channel": "SiGe", "host": "Si", "guest": "Hf", "share": 0.3, "nitrogen": 0}, "what": "one periodic stack of amorphous Si₀.₇Hf₀.₃O₂ and SiGe(001), with two interfaces", "formula": "Hf13Ge44O102Si74", "method": "A stack is periodic, with two abrupt interfaces on SiGe(001), and has no native oxide, interlayer, hydrogen or fixed charge. The insulator has just enough extra anions to take the electrons of the faces' cut bonds. The channel is an unstrained, ordered cell of eight atoms, and not a random alloy. The insulator was melted and quenched between the faces by the learned potential PET-MAD, with every mass set to 25 u, under restraints that keep the channel whole, its back bonds free of anions, the anions apart and the film unpolarised. Then r²SCAN relaxed it for up to about eight steps at one k-point, with the channel's inner planes held, and lined up the two sides by the potentials at their atoms. The insulator's edges are medians over 6 cells of the glass alone, which PET-MAD quenched and r²SCAN relaxed. They are from PBE0 with 1/ε∞ of exact exchange, in one snapshot of PET-MAD's zero-point and 300 K vibrations. The channel's edges are HSE06's at r²SCAN's lattice, with the valence edge raised as spin–orbit coupling raises r²SCAN's. The code is our DFT code, but for the channel's lattice and spin–orbit shift and the glass's ε∞, which are VASP's.", "check_against_measurements": {"summary": "This method failed its check, against internal photoemission from one group on 12 channels and photoemission from seven groups on silicon. Between channels, a change in the insulator's conduction edge over the channel's valence edge was 0.68 eV off (root mean square), where 0.5 was allowed and predicting no change gives 0.70. A change of insulator was 0.69 eV off for electrons, against 0.64, and 0.87 for holes, against 0.92. Without silica, both were about twice as far off as predicting no change. Against internal photoemission, the conduction edges of insulators other than silica lay 0.5 eV too low on silicon, on average, and 0.5 eV too high on germanium. Barriers for holes were 0.7 eV too high on average, and Al₂O₃'s and HfO₂'s on silicon 0.9 to 2.3 eV too high. Nine of the alloy channels weren't compared, SiGe among them. The channel's gap, which the barrier for electrons subtracts, is unchecked, as are the density, the permittivity and the bonds.", "properties": {}}, "caveats": ["The potential feels no long-range field, and it sets where the ions near the interface end up, and so the interface's dipole. Melting eight pairs again in r²SCAN moved their mean barriers by up to 0.7 eV, and the standard errors leave that out.", "A stack has a gap if r²SCAN gives it over 0.3 eV at its one k-point. The others are averaged in, and the mean is unsound if they are the majority.", "By our own rule, a cell is partly crystallised if its cations' strongest Bragg peak is over half a perfect crystal's. Glassy ones have 0.15 to 0.4 of it, and some lie between.", "The hybrid's gaps of these glasses can miss those of real films by about 2 eV either way. Silica's is 9.9 eV against a measured 8.9 (Afanas'ev and Stesmans, 2000)."], "this_stack": {"electron_barrier_ev": 2.081, "hole_barrier_ev": 5.486, "r2scan_gap_at_one_k_point_ev": 0.551}, "mean_of_all_stacks": {"electron_barrier_ev": 2.915, "hole_barrier_ev": 4.651, "percent_with_a_gap": 90.0}, "partly_crystallised": false, "strongest_bragg_peak_of_the_cations": 0.252, "mean_atom_of_the_channel_faces": {"bonds_to_insulator_anions": 2.062, "bonds_to_insulator_cations": 0.0, "bonds_along_the_face": 0.0, "share_with_under_four_bonds": 0.0}, "largest_force_left_ev_angstrom": 0.131, "quench_ps": 13.8, "structure_from_learned_potential": {"lattice_angstrom": [[11.106, 0.0, 0.0], [0.0, 11.106, 0.0], [0.0, 0.0, 32.981]], "sites_fractional": [["Si", 0.9826, 0.9741, 0.4246], ["Ge", 0.2602, 0.2818, 0.4234], ["Si", 0.0052, 0.5022, 0.4248], ["Ge", 0.3053, 0.8081, 0.4254], ["Si", 0.5538, 0.9703, 0.4387], ["Ge", 0.7066, 0.2095, 0.4186], ["Si", 0.4647, 0.4878, 0.4198], ["Ge", 0.7762, 0.768, 0.4174], ["Si", 0.1186, 0.3812, 0.3789], ["Ge", 0.3803, 0.1279, 0.3834], ["Si", 0.1305, 0.8816, 0.3827], ["Ge", 0.3765, 0.6375, 0.3793], ["Si", 0.6103, 0.3744, 0.3813], ["Ge", 0.8767, 0.1167, 0.3813], ["Si", 0.6273, 0.8772, 0.3791], ["Ge", 0.8818, 0.6152, 0.3795], ["Si", 0.0001, 0.2482, 0.3387], ["Ge", 0.2476, 0.0069, 0.3385], ["Si", 0.0089, 0.749, 0.3393], ["Ge", 0.2456, 0.5067, 0.3373], ["Si", 0.4989, 0.2494, 0.3373], ["Ge", 0.7488, 0.001, 0.3363], ["Si", 0.5066, 0.7517, 0.3372], ["Ge", 0.7427, 0.4969, 0.3388], ["Si", 0.1223, 0.125, 0.2946], ["Ge", 0.3778, 0.375, 0.2946], ["Si", 0.1223, 0.625, 0.2946], ["Ge", 0.3778, 0.875, 0.2946], ["Si", 0.6223, 0.125, 0.2946], ["Ge", 0.8778, 0.375, 0.2946], ["Si", 0.6223, 0.625, 0.2946], ["Ge", 0.8778, 0.875, 0.2946], ["Si", 0.0027, 0.0, 0.2526], ["Ge", 0.2472, 0.25, 0.2526], ["Si", 0.0027, 0.5, 0.2526], ["Ge", 0.2472, 0.75, 0.2526], ["Si", 0.5027, 0.0, 0.2526], ["Ge", 0.7472, 0.25, 0.2526], ["Si", 0.5027, 0.5, 0.2526], ["Ge", 0.7472, 0.75, 0.2526], ["Si", 0.1223, 0.375, 0.2105], ["Ge", 0.3778, 0.125, 0.2105], ["Si", 0.1223, 0.875, 0.2105], ["Ge", 0.3778, 0.625, 0.2105], ["Si", 0.6223, 0.375, 0.2105], ["Ge", 0.8778, 0.125, 0.2105], ["Si", 0.6223, 0.875, 0.2105], ["Ge", 0.8778, 0.625, 0.2105], ["Si", 0.0027, 0.25, 0.1684], ["Ge", 0.2472, 0.0, 0.1684], ["Si", 0.0027, 0.75, 0.1684], ["Ge", 0.2472, 0.5, 0.1684], ["Si", 0.5027, 0.25, 0.1684], ["Ge", 0.7472, 0.0, 0.1684], ["Si", 0.5027, 0.75, 0.1684], ["Ge", 0.7472, 0.5, 0.1684], ["Si", 0.1223, 0.125, 0.1263], ["Ge", 0.3778, 0.375, 0.1263], ["Si", 0.1223, 0.625, 0.1263], ["Ge", 0.3778, 0.875, 0.1263], ["Si", 0.6223, 0.125, 0.1263], ["Ge", 0.8778, 0.375, 0.1263], ["Si", 0.6223, 0.625, 0.1263], ["Ge", 0.8778, 0.875, 0.1263], ["Si", 0.0049, 0.9967, 0.0842], ["Ge", 0.2528, 0.2491, 0.0839], ["Si", 0.0065, 0.4966, 0.0848], ["Ge", 0.2512, 0.7447, 0.0817], ["Si", 0.5038, 0.9988, 0.0823], ["Ge", 0.7525, 0.2451, 0.0852], ["Si", 0.4979, 0.4991, 0.0861], ["Ge", 0.7507, 0.7492, 0.0837], ["Si", 0.1262, 0.3718, 0.0425], ["Ge", 0.3856, 0.1326, 0.0404], ["Si", 0.1227, 0.8736, 0.0411], ["Ge", 0.3776, 0.608, 0.0386], ["Si", 0.6147, 0.3675, 0.0489], ["Ge", 0.8845, 0.1225, 0.0425], ["Si", 0.6225, 0.8674, 0.0401], ["Ge", 0.8876, 0.6244, 0.044], ["Si", 0.032, 0.2258, 0.0033], ["Ge", 0.2389, 0.0187, 0.0021], ["Si", 0.0277, 0.7258, 0.0008], ["Ge", 0.2244, 0.4998, 0.9896], ["Si", 0.5337, 0.2365, 0.9994], ["Ge", 0.7401, 0.0138, 0.0005], ["Si", 0.5288, 0.7102, 0.0019], ["Ge", 0.7319, 0.5048, 0.0124], ["O", 0.3423, 0.6877, 0.7552], ["O", 0.1329, 0.5409, 0.7492], ["O", 0.9702, 0.7492, 0.5825], ["O", 0.4593, 0.7462, 0.9606], ["O", 0.1835, 0.2718, 0.4714], ["O", 0.957, 0.5283, 0.9495], ["O", 0.9036, 0.2125, 0.8344], ["O", 0.9821, 0.3026, 0.9655], ["O", 0.7766, 0.234, 0.4666], ["O", 0.8171, 0.8503, 0.5272], ["O", 0.7724, 0.4035, 0.973], ["Si", 0.2615, 0.5202, 0.5492], ["Si", 0.2077, 0.176, 0.6378], ["O", 0.7481, 0.4609, 0.765], ["O", 0.4088, 0.9013, 0.5898], ["Si", 0.6123, 0.4518, 0.7473], ["O", 0.3491, 0.2006, 0.8214], ["Si", 0.9373, 0.7957, 0.8105], ["O", 0.9418, 0.6473, 0.8071], ["O", 0.6416, 0.2984, 0.5336], ["O", 0.723, 0.2028, 0.9237], ["O", 0.8765, 0.367, 0.8978], ["O", 0.9676, 0.4266, 0.4661], ["O", 0.488, 0.3974, 0.8574], ["O", 0.9694, 0.204, 0.6493], ["Si", 0.8914, 0.3991, 0.9454], ["O", 0.2997, 0.2785, 0.8982], ["Hf", 0.1045, 0.6877, 0.6182], ["Si", 0.9533, 0.8223, 0.5406], ["O", 0.6425, 0.9462, 0.4776], ["O", 0.1251, 0.0951, 0.6053], ["O", 0.7287, 0.4824, 0.4526], ["Si", 0.2979, 0.9344, 0.9095], ["Si", 0.6933, 0.6091, 0.8869], ["O", 0.9472, 0.142, 0.9074], ["O", 0.1335, 0.8445, 0.6434], ["O", 0.3658, 0.3962, 0.4388], ["O", 0.5071, 0.4003, 0.7761], ["O", 0.664, 0.9278, 0.7142], ["O", 0.9095, 0.4142, 0.541], ["Si", 0.9583, 0.2594, 0.8774], ["Hf", 0.2343, 0.602, 0.7931], ["O", 0.2055, 0.46, 0.9358], ["O", 0.0074, 0.8525, 0.8484], ["O", 0.8898, 0.9974, 0.6246], ["O", 0.3074, 0.9688, 0.9568], ["O", 0.5747, 0.599, 0.749], ["O", 0.191, 0.0894, 0.6768], ["O", 0.825, 0.2562, 0.588], ["O", 0.8827, 0.875, 0.4384], ["Si", 0.5402, 0.8294, 0.5929], ["O", 0.4032, 0.5189, 0.5438], ["Si", 0.6486, 0.5878, 0.4735], ["Si", 0.0813, 0.0529, 0.5127], ["O", 0.7827, 0.7507, 0.7427], ["O", 0.2206, 0.0333, 0.5238], ["O", 0.4119, 0.8538, 0.8944], ["Hf", 0.596, 0.3105, 0.904], ["O", 0.3391, 0.1792, 0.6116], ["O", 0.5492, 0.1764, 0.7493], ["Hf", 0.084, 0.3573, 0.5103], ["O", 0.9674, 0.6599, 0.7095], ["O", 0.0847, 0.6195, 0.4405], ["Si", 0.3552, 0.1724, 0.8697], ["Si", 0.475, 0.2528, 0.624], ["O", 0.0038, 0.9656, 0.5451], ["O", 0.5729, 0.116, 0.4316], ["O", 0.7454, 0.0575, 0.7915], ["Si", 0.8089, 0.0894, 0.914], ["Hf", 0.9425, 0.129, 0.5882], ["O", 0.9616, 0.7576, 0.9577], ["O", 0.4972, 0.1691, 0.8794], ["O", 0.6186, 0.3698, 0.707], ["O", 0.7933, 0.8183, 0.8143], ["O", 0.0324, 0.7519, 0.5066], ["Si", 0.0638, 0.5476, 0.706], ["Si", 0.9172, 0.7867, 0.7264], ["Si", 0.4752, 0.6769, 0.7748], ["Si", 0.8512, 0.401, 0.5876], ["O", 0.536, 0.6845, 0.5987], ["O", 0.028, 0.1832, 0.5309], ["Hf", 0.7734, 0.6188, 0.7898], ["O", 0.1738, 0.5513, 0.5079], ["O", 0.6222, 0.1218, 0.9959], ["Si", 0.4105, 0.517, 0.8577], ["Hf", 0.7308, 0.9838, 0.6642], ["O", 0.6734, 0.2433, 0.8353], ["Hf", 0.3514, 0.0465, 0.5633], ["O", 0.615, 0.7267, 0.9005], ["O", 0.7063, 0.7166, 0.4637], ["O", 0.2492, 0.7595, 0.4742], ["O", 0.6377, 0.6189, 0.9905], ["Si", 0.1348, 0.6747, 0.4826], ["O", 0.194, 0.7271, 0.8308], ["Si", 0.7751, 0.1372, 0.8311], ["Si", 0.4759, 0.7348, 0.9119], ["O", 0.0067, 0.4137, 0.6965], ["Si", 0.0238, 0.3399, 0.654], ["O", 0.1285, 0.1282, 0.9867], ["O", 0.4843, 0.3891, 0.6106], ["O", 0.658, 0.5439, 0.5208], ["O", 0.6223, 0.8986, 0.6269], ["Si", 0.2078, 0.3882, 0.893], ["O", 0.7146, 0.0618, 0.5444], ["O", 0.5707, 0.1689, 0.5992], ["O", 0.7332, 0.4777, 0.5952], ["O", 0.4198, 0.5962, 0.8152], ["O", 0.5126, 0.5726, 0.4572], ["O", 0.1798, 0.8524, 0.9028], ["O", 0.5425, 0.7987, 0.7874], ["O", 0.77, 0.0419, 0.8692], ["Si", 0.5855, 0.2247, 0.7043], ["Hf", 0.6847, 0.8999, 0.7716], ["Si", 0.1148, 0.7737, 0.8689], ["O", 0.5073, 0.3045, 0.9574], ["O", 0.9888, 0.8411, 0.7661], ["O", 0.4154, 0.6094, 0.8953], ["O", 0.7978, 0.9915, 0.9505], ["O", 0.1422, 0.639, 0.9925], ["O", 0.222, 0.625, 0.5811], ["O", 0.0615, 0.6572, 0.8922], ["O", 0.8281, 0.6535, 0.8982], ["O", 0.4826, 0.1116, 0.5319], ["Hf", 0.5609, 0.521, 0.5753], ["O", 0.2629, 0.4792, 0.8546], ["Hf", 0.7721, 0.379, 0.4986], ["O", 0.9152, 0.8979, 0.6936], ["Si", 0.6934, 0.9265, 0.5227], ["O", 0.0435, 0.0277, 0.4668], ["Hf", 0.5143, 0.2481, 0.8049], ["O", 0.6903, 0.1485, 0.681], ["O", 0.5946, 0.8532, 0.5479], ["Si", 0.6088, 0.1667, 0.5505], ["O", 0.6538, 0.4848, 0.9074], ["O", 0.418, 0.915, 0.4459], ["O", 0.0875, 0.3271, 0.8743], ["O", 0.4725, 0.2234, 0.6719], ["Hf", 0.0496, 0.9863, 0.6593], ["O", 0.1964, 0.3899, 0.5563], ["O", 0.9642, 0.427, 0.6189], ["O", 0.6791, 0.5959, 0.8382], ["O", 0.1687, 0.3143, 0.6455], ["O", 0.1357, 0.5833, 0.6654], ["Si", 0.9499, 0.6513, 0.9234], ["O", 0.2854, 0.0498, 0.8807]]}, "structure_after_r2scan": {"lattice_angstrom": [[11.106, 0.0, 0.0], [0.0, 11.106, 0.0], [0.0, 0.0, 32.981]], "sites_fractional": [["Si", 0.9815, 0.9682, 0.4212], ["Ge", 0.266, 0.2709, 0.4188], ["Si", 0.009, 0.499, 0.4225], ["Ge", 0.3061, 0.8055, 0.4234], ["Si", 0.5534, 0.9679, 0.436], ["Ge", 0.7114, 0.2064, 0.4178], ["Si", 0.4669, 0.4814, 0.4173], ["Ge", 0.7756, 0.7616, 0.4156], ["Si", 0.1229, 0.3774, 0.3783], ["Ge", 0.3867, 0.1088, 0.3832], ["Si", 0.1334, 0.88, 0.3809], ["Ge", 0.3785, 0.6352, 0.3788], ["Si", 0.6115, 0.3676, 0.3801], ["Ge", 0.8789, 0.1163, 0.3802], ["Si", 0.6304, 0.8728, 0.3783], ["Ge", 0.881, 0.6099, 0.3785], ["Si", 0.0009, 0.2491, 0.3377], ["Ge", 0.2474, 0.0081, 0.3368], ["Si", 0.0083, 0.747, 0.3388], ["Ge", 0.2462, 0.506, 0.3366], ["Si", 0.4937, 0.2437, 0.3372], ["Ge", 0.7488, 0.9997, 0.3357], ["Si", 0.5059, 0.7515, 0.3363], ["Ge", 0.7408, 0.4933, 0.3378], ["Si", 0.1223, 0.125, 0.2946], ["Ge", 0.3778, 0.375, 0.2946], ["Si", 0.1223, 0.625, 0.2946], ["Ge", 0.3778, 0.875, 0.2946], ["Si", 0.6223, 0.125, 0.2946], ["Ge", 0.8778, 0.375, 0.2946], ["Si", 0.6223, 0.625, 0.2946], ["Ge", 0.8778, 0.875, 0.2946], ["Si", 0.0027, 0.0, 0.2526], ["Ge", 0.2472, 0.25, 0.2526], ["Si", 0.0027, 0.5, 0.2526], ["Ge", 0.2472, 0.75, 0.2526], ["Si", 0.5027, 0.0, 0.2526], ["Ge", 0.7472, 0.25, 0.2526], ["Si", 0.5027, 0.5, 0.2526], ["Ge", 0.7472, 0.75, 0.2526], ["Si", 0.1223, 0.375, 0.2105], ["Ge", 0.3778, 0.125, 0.2105], ["Si", 0.1223, 0.875, 0.2105], ["Ge", 0.3778, 0.625, 0.2105], ["Si", 0.6223, 0.375, 0.2105], ["Ge", 0.8778, 0.125, 0.2105], ["Si", 0.6223, 0.875, 0.2105], ["Ge", 0.8778, 0.625, 0.2105], ["Si", 0.0027, 0.25, 0.1684], ["Ge", 0.2472, 0.0, 0.1684], ["Si", 0.0027, 0.75, 0.1684], ["Ge", 0.2472, 0.5, 0.1684], ["Si", 0.5027, 0.25, 0.1684], ["Ge", 0.7472, 0.0, 0.1684], ["Si", 0.5027, 0.75, 0.1684], ["Ge", 0.7472, 0.5, 0.1684], ["Si", 0.1223, 0.125, 0.1263], ["Ge", 0.3778, 0.375, 0.1263], ["Si", 0.1223, 0.625, 0.1263], ["Ge", 0.3778, 0.875, 0.1263], ["Si", 0.6223, 0.125, 0.1263], ["Ge", 0.8778, 0.375, 0.1263], ["Si", 0.6223, 0.625, 0.1263], ["Ge", 0.8778, 0.875, 0.1263], ["Si", 0.0021, 0.9995, 0.0838], ["Ge", 0.2526, 0.2505, 0.0838], ["Si", 0.0048, 0.4986, 0.0845], ["Ge", 0.2495, 0.7464, 0.0817], ["Si", 0.5038, 0.0003, 0.0819], ["Ge", 0.7524, 0.2458, 0.0851], ["Si", 0.4975, 0.4986, 0.0855], ["Ge", 0.7507, 0.7502, 0.0834], ["Si", 0.1257, 0.3742, 0.0421], ["Ge", 0.3853, 0.1343, 0.0394], ["Si", 0.1222, 0.8773, 0.0407], ["Ge", 0.379, 0.6133, 0.0384], ["Si", 0.6173, 0.369, 0.0478], ["Ge", 0.8835, 0.1263, 0.0405], ["Si", 0.6257, 0.8716, 0.0391], ["Ge", 0.8869, 0.6259, 0.0424], ["Si", 0.0322, 0.2307, 0.0021], ["Ge", 0.236, 0.0231, 0.0016], ["Si", 0.0281, 0.7305, 0.0005], ["Ge", 0.2237, 0.5074, 0.9906], ["Si", 0.5345, 0.239, 0.9989], ["Ge", 0.7398, 0.0187, 0.9976], ["Si", 0.5322, 0.7144, 0.0023], ["Ge", 0.7316, 0.5065, 0.0103], ["O", 0.3453, 0.7001, 0.756], ["O", 0.1533, 0.5352, 0.7484], ["O", 0.966, 0.7447, 0.5811], ["O", 0.4633, 0.7567, 0.9612], ["O", 0.1861, 0.2665, 0.4679], ["O", 0.9559, 0.5342, 0.948], ["O", 0.9142, 0.2253, 0.8314], ["O", 0.981, 0.3072, 0.964], ["O", 0.7839, 0.2313, 0.4659], ["O", 0.8162, 0.8444, 0.525], ["O", 0.7678, 0.4077, 0.9687], ["Si", 0.261, 0.5144, 0.5481], ["Si", 0.2211, 0.1751, 0.6359], ["O", 0.7357, 0.4643, 0.766], ["O", 0.4006, 0.8903, 0.5863], ["Si", 0.6006, 0.4664, 0.7476], ["O", 0.3512, 0.2103, 0.8196], ["Si", 0.9342, 0.7982, 0.8117], ["O", 0.9325, 0.6499, 0.8094], ["O", 0.6428, 0.2863, 0.5338], ["O", 0.7272, 0.2116, 0.9192], ["O", 0.882, 0.3755, 0.8956], ["O", 0.9721, 0.4244, 0.4644], ["O", 0.4977, 0.4128, 0.8553], ["O", 0.9917, 0.1971, 0.6467], ["Si", 0.892, 0.4044, 0.9438], ["O", 0.3073, 0.2897, 0.8964], ["Hf", 0.1036, 0.6934, 0.6162], ["Si", 0.9516, 0.8173, 0.5389], ["O", 0.6408, 0.9365, 0.4756], ["O", 0.148, 0.0998, 0.5993], ["O", 0.7299, 0.4728, 0.4527], ["Si", 0.3028, 0.9431, 0.9086], ["Si", 0.6989, 0.6247, 0.8853], ["O", 0.952, 0.1502, 0.9043], ["O", 0.1472, 0.859, 0.629], ["O", 0.3669, 0.3899, 0.4351], ["O", 0.4911, 0.417, 0.7747], ["O", 0.7103, 0.9511, 0.7046], ["O", 0.9133, 0.4057, 0.5402], ["Si", 0.9653, 0.2695, 0.8754], ["Hf", 0.2442, 0.6047, 0.7938], ["O", 0.2129, 0.4685, 0.9355], ["O", 0.0034, 0.8554, 0.8495], ["O", 0.8924, 0.0002, 0.6267], ["O", 0.3064, 0.9764, 0.9557], ["O", 0.5768, 0.6158, 0.7498], ["O", 0.2025, 0.0848, 0.6736], ["O", 0.837, 0.2453, 0.5876], ["O", 0.8829, 0.8689, 0.4355], ["Si", 0.5349, 0.8252, 0.5907], ["O", 0.4038, 0.5187, 0.5445], ["Si", 0.6494, 0.5801, 0.4724], ["Si", 0.0797, 0.0461, 0.5096], ["O", 0.7905, 0.7624, 0.7388], ["O", 0.2192, 0.0235, 0.5192], ["O", 0.4174, 0.8624, 0.8941], ["Hf", 0.6014, 0.3252, 0.9054], ["O", 0.3542, 0.173, 0.6115], ["O", 0.5563, 0.1949, 0.7496], ["Hf", 0.0886, 0.3496, 0.5064], ["O", 0.9574, 0.6292, 0.7214], ["O", 0.0843, 0.6181, 0.4391], ["Si", 0.3614, 0.1834, 0.8679], ["Si", 0.485, 0.2473, 0.6243], ["O", 0.0037, 0.9609, 0.5438], ["O", 0.5842, 0.1136, 0.4333], ["O", 0.7696, 0.0673, 0.7859], ["Si", 0.8132, 0.0974, 0.9104], ["Hf", 0.9593, 0.1235, 0.587], ["O", 0.9616, 0.7647, 0.9573], ["O", 0.5057, 0.1894, 0.8747], ["O", 0.6044, 0.3929, 0.7055], ["O", 0.792, 0.8305, 0.8097], ["O", 0.0334, 0.7479, 0.5056], ["Si", 0.0691, 0.5409, 0.7084], ["Si", 0.9344, 0.7724, 0.7282], ["Si", 0.4792, 0.6996, 0.7748], ["Si", 0.8576, 0.3924, 0.5869], ["O", 0.5369, 0.6807, 0.599], ["O", 0.0301, 0.1767, 0.5281], ["Hf", 0.7709, 0.6256, 0.7869], ["O", 0.177, 0.5489, 0.5065], ["O", 0.6204, 0.1245, 0.9902], ["Si", 0.4202, 0.5327, 0.8577], ["Hf", 0.7161, 0.0215, 0.6523], ["O", 0.683, 0.2506, 0.8283], ["Hf", 0.3342, 0.0373, 0.564], ["O", 0.6207, 0.7401, 0.9006], ["O", 0.7092, 0.7075, 0.4623], ["O", 0.2489, 0.7567, 0.4723], ["O", 0.6363, 0.6201, 0.9882], ["Si", 0.1362, 0.6715, 0.4811], ["O", 0.1892, 0.7305, 0.8286], ["Si", 0.7869, 0.1481, 0.8265], ["Si", 0.4821, 0.7459, 0.9131], ["O", 0.0258, 0.405, 0.6954], ["Si", 0.0391, 0.336, 0.6524], ["O", 0.1277, 0.1333, 0.9844], ["O", 0.493, 0.3807, 0.6081], ["O", 0.655, 0.5388, 0.5202], ["O", 0.6114, 0.9052, 0.6233], ["Si", 0.2142, 0.3991, 0.8926], ["O", 0.7078, 0.05, 0.5435], ["O", 0.5905, 0.1621, 0.6029], ["O", 0.7381, 0.4679, 0.5935], ["O", 0.4301, 0.6206, 0.8167], ["O", 0.5148, 0.5644, 0.4553], ["O", 0.1855, 0.8632, 0.8989], ["O", 0.5488, 0.8251, 0.7798], ["O", 0.7779, 0.053, 0.8646], ["Si", 0.5866, 0.2451, 0.7047], ["Hf", 0.7007, 0.9168, 0.7639], ["Si", 0.1159, 0.7792, 0.868], ["O", 0.5096, 0.3111, 0.9567], ["O", 0.9974, 0.8338, 0.7681], ["O", 0.4226, 0.6195, 0.8964], ["O", 0.7984, 0.0003, 0.9467], ["O", 0.1423, 0.6462, 0.9888], ["O", 0.2149, 0.6136, 0.5812], ["O", 0.0673, 0.6637, 0.8927], ["O", 0.8349, 0.6657, 0.8956], ["O", 0.4736, 0.1093, 0.5384], ["Hf", 0.5633, 0.5188, 0.5744], ["O", 0.2732, 0.4912, 0.8534], ["Hf", 0.7726, 0.3709, 0.4991], ["O", 0.9781, 0.8592, 0.6922], ["Si", 0.6894, 0.9164, 0.5205], ["O", 0.038, 0.0226, 0.4642], ["Hf", 0.5163, 0.2669, 0.806], ["O", 0.6943, 0.1795, 0.6799], ["O", 0.5923, 0.8407, 0.5458], ["Si", 0.6075, 0.1567, 0.5518], ["O", 0.6599, 0.4987, 0.9045], ["O", 0.4226, 0.9023, 0.4457], ["O", 0.0949, 0.3385, 0.8728], ["O", 0.4738, 0.2272, 0.6725], ["Hf", 0.0611, 0.9791, 0.6588], ["O", 0.2014, 0.3812, 0.5529], ["O", 0.9703, 0.4192, 0.6183], ["O", 0.6794, 0.616, 0.8363], ["O", 0.1839, 0.3145, 0.6428], ["O", 0.1205, 0.6042, 0.6677], ["Si", 0.9529, 0.6586, 0.9231], ["O", 0.2978, 0.0591, 0.8798]]}, "definitions": "The barrier for holes is the channel's valence edge less the insulator's, and that for electrons is the insulator's conduction edge less the channel's. By our own rule, the glass's valence edge passes over one filled level for every 20 anions, which in oxides usually puts it 0.2 to 0.7 eV under the highest, and with nitrogen can put it further. Its conduction edge passes over up to as many empty levels that are spread over fewer than ten atoms.", "run_times": ["r²SCAN and HSE06 on the channel's crystal in our DFT code (8 atoms): 40 s on 16 vCPUs (AMD EPYC).", "melt, quench and vibrations of the glass with PET-MAD, 6 runs (111 atoms): 2,100 to 2,562 s each on 4 vCPUs (AMD EPYC).", "r²SCAN relaxation of the glass in our DFT code, 6 runs (111 atoms): 136 to 384 s each on 16 vCPUs (AMD EPYC, Intel Xeon).", "levels of the glass in our DFT code, once with HSE06 and twice with dielectric-dependent PBE0, 6 runs (111 atoms): 381 to 595 s each on 16 vCPUs (AMD EPYC, Intel Xeon).", "melt and quench of the insulator on the channel with PET-MAD, 10 runs (233 atoms): 739 to 1,615 s each on 16 vCPUs (AMD EPYC, Intel Xeon).", "r²SCAN relaxation of the stack in our DFT code, 10 runs (233 atoms): 182 to 507 s each on 16 vCPUs (AMD EPYC, Intel Xeon)."]}